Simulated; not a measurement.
{"step": "CH3C(CH3)O* → CH3C(CH2)O* + H*", "face": "TiN(100)", "about": "Part of a network of reactions for the thermal atomic layer deposition of TiN on itself. The slab was cut from the crystal at rev-vdW-DF2's lattice (a = 4.230 Å), and is 6.4 Å thick, with its lowest 50% of atoms held and N and Ti outermost. In rev-vdW-DF2 it had the lowest surface energy of 6 endings with the film's own formula, of 6 low-index faces that aren't polar, each in its smallest cell. In rev-vdW-DF2's tests of this slab with Cl, CO and an adatom, a finer k-mesh than the energies' moved an energy of adsorption by up to 0.03 eV (1.4%), a wider cell (where the site was the same) by 0.010 eV (0.5%), and more held layers by 0.12 eV (6.2%), where the percentages are of those energies' mean size. Its low work function can bring the program's warning of density in the vacuum, but 7.5 Å more vacuum moved the energies of NH₃, NH₂ and Br by under 0.001 eV (0.1% of their binding). Vibrations are taken on a rigid slab, so by the reduced mass the stretch of a bond to one of its N, other than H's, can be a quarter or more too low.", "method": "Plane-wave PAW DFT in our DFT code. rev-vdW-DF2 made the structures and vibrations, from starts that learned potentials proposed, and r²SCAN+rVV10, optB88-vdW and RPBE are single points on those structures. optB88-vdW is close kin to rev-vdW-DF2, so their agreement shows little, and RPBE has no dispersion, so it binds large fragments too weakly. A star marks what is adsorbed. Each fragment is alone in its cell on a clean face, where a film that grows is crowded and rough. Energies are electronic, with no zero-point energy unless they say so. The slab is Ti48N48, with its lowest 48 atoms held, in a cell of 1.07 nm² by 25 Å, with a dipole correction. Its k-mesh is 2×2 shifted for structures and 3×3 for energies, which are extrapolated from a Gaussian smearing of 0.2 eV. Each energy had a search for lower electronic states. rev-vdW-DF2's also tested for a magnet, and the other methods have spin only where it found one. Wavenumbers are with the slab held still, so by the reduced mass the stretch of a bond to one of its atoms is too low, by up to about half where that atom is much the lighter. Reactants and products are each at their lowest found, and apart, from runs that aren't among those timed here. Free molecules and solids were relaxed in rev-vdW-DF2 too, in cells and meshes of their own, and each method has one cutoff for them and the slab. Atoms count as bonded within 1.22 times the sum of their covalent radii plus 0.1 Å, and hollows of different stacking aren't told apart.", "search": "The learned potential PET-MAD began 18 scans and 40 guesses with the bonds half made, and refined the lowest, which it also tried at 24 other places. Another learned potential climbed from 32 copies of the lowest tops. DFT tried 4 of the lowest paths, and a lower one may exist. Moves between sites and conformers are taken to be faster than the step. One calculator jumped between all these structures, which is the likely cause of any warning on its trajectory's energy.", "known_errors": ["Against 15 barriers of small molecules on Ru, Rh, Ir and NiAl, derived from measurements (three are those of functionals that match molecular beams, one of them RPBE), the mean absolute error was 0.41 eV (46% of the mean size) in rev-vdW-DF2, 0.50 (55%) in r²SCAN+rVV10, 0.35 (39%) in optB88-vdW and 0.16 (18%) in RPBE. On average rev-vdW-DF2 put the 7 from the gas 0.56 eV (77%) too low, the 5 splittings on the surface 0.29 eV (31%) too low and the 3 recombinations 0.28 eV (22%) too high. In rev-vdW-DF2, 29 differences between them of over 0.2 eV (0.87 on average) were 58% off, and 86% had the right sign. So rev-vdW-DF2 missed our pass mark (0.2 eV and 25%, with differences under 50% off and 85% right in sign). RPBE met it. Trends between faces are barely tested. No measured case had a halogen, a precursor or a large ligand, or was on Mo or a silicide.", "A random 162 steps were searched again on PET-MAD alone, about three times as hard and from another seed. In rev-vdW-DF2 its top was over 0.1 eV lower (about 14% of a typical barrier) in 24, and that much higher in 11. Only 10 of the lower ones were converged saddles that lead to the products, and those were at most 0.5 eV lower.", "As a test of the program alone, VASP made r²SCAN+rVV10 single points on the same structures for 1099 steps of smaller fragments without spin. Its barriers differed from our DFT code's by a mean 0.004 eV (0.6% of their mean size), and by at most 0.03."], "outcome": "The top is a saddle that was converged on DFT's forces, with a negative curvature along its mode. DFT relaxations from its two sides gave the structures before and after it. Those could stop at 0.05 eV/Å, so either may be a shelf and no true minimum.", "top_above_the_reactants_eV": {"rev-vdW-DF2": 0.95, "r²SCAN+rVV10": 1.14, "optB88-vdW": 1.09, "RPBE": 0.91, "range": "0.23 eV, 22% of their mean size (0.19 eV without RPBE)"}, "top_above_the_free_molecule_eV": {"rev-vdW-DF2": -0.01, "r²SCAN+rVV10": -0.18, "optB88-vdW": -0.06, "RPBE": 0.93, "range": "1.11 eV, 376% of their mean size (0.17 eV without RPBE)", "signs": "differ, but only by RPBE's"}, "reaction_energy_eV": {"rev-vdW-DF2": 0.06, "r²SCAN+rVV10": 0.0, "optB88-vdW": 0.03, "RPBE": 0.07, "range": "0.07 eV, of values near zero (0.06 eV without RPBE)", "signs": "too near zero to tell"}, "rates": {"about": "By transition-state theory, at kT/h over the highest in free energy of the top and the two sides, with no tunnelling, diffusion or count of equivalent paths. Where two fragments meet, a constant is per site, and is to be multiplied by both coverages. The adsorbate's atoms vibrate harmonically on a rigid slab, with imaginary modes and those under 50 cm⁻¹ raised to that, which understates the entropy of what is loosely bound.", "°C": [200, 300, 400], "forward": {"rev-vdW-DF2_zero_point_change_to_the_top_eV": -0.12, "rev-vdW-DF2_prefactor_over_the_top_at_300_°C_per_s": "4.0e+13", "log10_rate_constant_per_s": {"rev-vdW-DF2": [4.7, 6.3, 7.4], "r²SCAN+rVV10": [2.7, 4.6, 6.0], "optB88-vdW": [3.2, 5.1, 6.4], "RPBE": [5.0, 6.6, 7.7], "range": [2.3, 2.0, 1.7], "range_without_RPBE": [2.0, 1.7, 1.4]}}, "backward": {"rev-vdW-DF2_zero_point_change_to_the_top_eV": 0.01, "rev-vdW-DF2_prefactor_over_the_top_at_300_°C_per_s": "1.3e+13", "log10_rate_constant_per_s": {"rev-vdW-DF2": [3.6, 5.3, 6.4], "r²SCAN+rVV10": [0.9, 3.0, 4.5], "optB88-vdW": [1.7, 3.7, 5.1], "RPBE": [4.0, 5.6, 6.8], "range": [3.1, 2.6, 2.3], "range_without_RPBE": [2.7, 2.3, 1.9]}}, "from_the_gas": {"about": "Of an ideal gas that is trapped at every collision, and then either leaves or takes this step, on 15 sites a nm².", "collisions_per_site_and_s_at_10_Pa": [11000.0, 9600.0, 8900.0], "log10_chance_per_collision": {"rev-vdW-DF2": [-4.0, -4.1, -4.1], "r²SCAN+rVV10": [-2.2, -2.6, -2.8], "optB88-vdW": [-3.5, -3.7, -3.8], "RPBE": [-14.0, -12.4, -11.1], "range": [11.8, 9.8, 8.3], "range_without_RPBE": [1.8, 1.5, 1.3]}}}, "in_rev-vdW-DF2": {"apart": {"CH3C(CH3)O*": "C to 1 Ti; O to 1 Ti", "CH3C(CH2)O*": "C to 1 Ti; O to 1 Ti", "H*": "H to 1 Ti"}, "along_the_path": {"before": {"eV_against_the_top_on_the_structures_mesh": -0.77, "parting_C1–H2_Å": 1.11, "bonded": "O to 1 Ti"}, "top": {"eV_against_the_top_on_the_structures_mesh": 0.0, "parting_C1–H2_Å": 1.45, "bonded": "H to 1 N and 1 Ti; O to 1 Ti"}, "after": {"eV_against_the_top_on_the_structures_mesh": -0.37, "parting_C1–H2_Å": 2.25, "bonded": "H to 1 N; O to 1 Ti"}}, "at_the_top": {"bonds_to_the_slab_Å": {"H2–N(s)": [1.32], "H2–Ti(s)": [2.12], "O10–Ti(s)": [2.13]}, "own_bonds_Å": {"C1–C5": 1.43, "C5–C6": 1.51, "C5–O10": 1.27}, "bader_charge_e": -0.24, "bader_charges_e": {"C1": -0.24, "C5": 0.81, "C6": 0.01, "O10": -1.19}, "work_function_eV": {"clean": 3.17, "with_it": 2.92}, "d_band_centre_of_the_bonded_atoms_when_clean_eV": 0.79, "largest_move_of_a_slab_atom_Å": 0.15, "wavenumbers_cm-1": "1259i 40 78 91 127 148 229 314 448 518 570 635 837 890 953 1003 1054 1237 1265 1312 1338 1410 1415 1431 1500 2913 2941 2996 3043 3078", "structure_Å": "C1 0.00 0.00 2.45; H2 -0.66 -0.43 1.24; H3 0.35 -0.80 3.11; H4 0.81 0.66 2.09; C5 -1.18 0.70 2.83; C6 -1.99 0.27 4.03; H7 -1.97 1.09 4.78; H8 -3.04 0.13 3.74; H9 -1.59 -0.64 4.50; O10 -1.68 1.62 2.11; Ti(s) 0.90 0.00 -0.13; N(s) -1.24 -0.46 0.04; Ti(s) -1.65 1.72 -0.02"}}, "notes": ["No barrier was sought between the gas and its adsorbed state."], "run_times": ["a search for a fragment's poses with the learned potential PET-MAD (106 atoms): 1,012 s on 16 vCPUs (Intel Xeon).", "a search for a step's saddles with the learned potential PET-MAD (106 atoms): 1,592 s on 16 vCPUs (AMD EPYC).", "rev-vdW-DF2 search for a saddle and its ends in our DFT code, with the learned potential PET-MAD choosing the steps, 2 runs (106 atoms): 719 to 960 s each on 16 vCPUs (AMD EPYC).", "rev-vdW-DF2 relaxation of a slab in our DFT code (96 atoms): 72 s on 16 vCPUs (Intel Xeon).", "rev-vdW-DF2 single point on a slab in our DFT code, with a search for lower electronic states, 3 runs (96 to 106 atoms): 53 to 1,342 s each on 16 vCPUs (AMD EPYC, Intel Xeon).", "r²SCAN+rVV10 single point on a slab in our DFT code, with a search for lower electronic states, 2 runs (96 to 106 atoms): 141 to 501 s each on 16 vCPUs (AMD EPYC, Intel Xeon).", "optB88-vdW single point on a slab in our DFT code, with a search for lower electronic states, 2 runs (96 to 106 atoms): 53 to 90 s each on 16 vCPUs (AMD EPYC, Intel Xeon).", "RPBE single point on a slab in our DFT code, with a search for lower electronic states, 2 runs (96 to 106 atoms): 57 to 125 s each on 16 vCPUs (Intel Xeon).", "searches for saddles and their ends with a learned potential, and not DFT (106 atoms): 41 s on one shared H100.", "rev-vdW-DF2 force constants of an adsorbate by finite differences in our DFT code, 2 runs (106 atoms): 574 to 781 s each on 16 vCPUs (AMD EPYC, Intel Xeon)."]}